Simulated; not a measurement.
{"fragment": "CH3C(O)CC(CH)O", "formula": "C5H4O2", "face": "Mo(110)", "about": "Part of a network of reactions for the thermal atomic layer deposition of Mo on itself. The slab was cut from the crystal at rev-vdW-DF2's lattice (a = 3.149 Å), and is 6.7 Å thick, with its lowest 50% of atoms held. In rev-vdW-DF2's tests of this slab with Cl, CO and an adatom, a finer k-mesh than the energies' moved an energy of adsorption by up to 0.03 eV (1.5%), a wider cell (where the site was the same) by 0.02 eV (0.8%), and more held layers by 0.02 eV (0.9%), where the percentages are of those energies' mean size. ", "method": "Plane-wave PAW DFT. rev-vdW-DF2 made the structures and vibrations, from starts that learned potentials proposed, and r²SCAN+rVV10, optB88-vdW and RPBE are single points on those structures. optB88-vdW is close kin to rev-vdW-DF2, so their agreement shows little, and RPBE has no dispersion, so it binds large fragments too weakly. A star marks what is adsorbed. Each fragment is alone in its cell on a clean face, where a film that grows is crowded and rough. Energies are electronic, with no zero-point energy unless they say so. The slab is Mo64, with its lowest 32 atoms held, in a cell of 1.12 nm² by 25 Å, with a dipole correction. Its k-mesh is 2×2 shifted for structures and 3×3 for energies, which are extrapolated from a Gaussian smearing of 0.2 eV. Each energy had a search for lower electronic states. rev-vdW-DF2's also tested for a magnet, and the other methods have spin only where it found one. Free molecules and solids were relaxed in rev-vdW-DF2 too, in cells and meshes of their own, and each method has one cutoff for them and the slab. Atoms count as bonded within 1.22 times the sum of their covalent radii plus 0.1 Å, and hollows of different stacking aren't told apart. Wavenumbers are with the slab held still, so by the reduced mass the stretch of a bond to one of its atoms is too low, by up to about half where that atom is much the lighter.", "search": "The learned potential PET-MAD relaxed 112 starts, which were made by docking it at random sites. It then tried 96 changes to the lowest. Another learned potential relaxed 144 more starts. DFT relaxed 5 of the proposed structures.", "known_errors": ["Against 9 binding energies of H, O and small molecules on Ru, Rh and Ir, derived from measurements, the mean absolute error was 0.33 eV (29% of the mean size) in rev-vdW-DF2, 0.49 (43%) in r²SCAN+rVV10, 0.33 (29%) in optB88-vdW and 0.29 (25%) in RPBE. In rev-vdW-DF2, all of them were too strong. RPBE's error is mostly that of NH₃ and two alkanes, which it binds too weakly or not at all. In rev-vdW-DF2, 7 differences between them of over 0.2 eV (0.61 on average) were 25% off, and 100% had the right sign. So rev-vdW-DF2 missed our pass mark (0.2 eV and 25%, with differences under 50% off and 85% right in sign). Trends between faces are barely tested. No measured case had a halogen, a precursor or a large ligand, or was on Mo or a compound.", "A random 75 early fragments were searched again, about three times as hard and from another seed. In rev-vdW-DF2 that found a state over 0.1 eV lower (3% of a mean formation energy) in 6 of them, by at most 0.8 eV. The larger ones among them had had about 50 to 65 starts on PET-MAD, where later ones have 112."], "first_starts_that_became_something_else_on_PET-MAD": {"CH3C(O)CCCH* + O*": 3}, "formation_energy_eV": {"reaction": "5 CH4(g) + 2 H2O(g) → CH3C(O)CC(CH)O* + 10 H2(g)", "rev-vdW-DF2": 3.4, "r²SCAN+rVV10": 3.84, "optB88-vdW": 3.41, "RPBE": 5.98, "range": "2.58 eV, 62% of their mean size (0.44 eV without RPBE)", "signs": "agree"}, "in_rev-vdW-DF2": {"bonded": "C to 3 Mo (×2); O to 3 Mo; C to 2 Mo (×2); O to 2 Mo", "bonds_to_the_slab_Å": {"C1–Mo(s)": [2.18, 2.26, 2.38], "C3–Mo(s)": [2.27, 2.47, 2.59], "O4–Mo(s)": [2.19, 2.22, 2.29], "C5–Mo(s)": [2.21, 2.24], "C6–Mo(s)": [2.45, 2.64], "O11–Mo(s)": [2.13, 2.17]}, "own_bonds_Å": {"C1–C3": 1.45, "C3–O4": 1.45, "C3–C5": 1.44, "C5–C6": 1.43, "C6–C7": 1.5, "C6–O11": 1.39}, "bader_charge_e": -2.5, "bader_charges_e": {"C1": -0.64, "C3": 0.25, "O4": -1.08, "C5": -0.43, "C6": 0.34, "C7": 0.04, "O11": -1.1}, "work_function_eV": {"clean": 4.84, "with_it": 4.44}, "d_band_centre_of_the_bonded_atoms_when_clean_eV": -0.21, "largest_move_of_a_slab_atom_Å": 0.19, "wavenumbers_cm-1": "131 141 177 196 254 279 298 304 365 401 427 481 491 539 558 579 617 751 796 929 964 995 1024 1125 1216 1348 1354 1416 1428 2929 2942 2999 3043", "poses_and_their_eV_above_it_on_the_structures_mesh": [["C to 3 Mo (×2); O to 3 Mo; C to 2 Mo (×2); O to 2 Mo", 0.0], ["C to 3 Mo; C to 2 Mo (×3); O to 2 Mo; O to 3 Mo", 0.1], ["C to 3 Mo (×3); O to 2 Mo (×2); C to 2 Mo", 0.1], ["C to 3 Mo; C to 1 Mo (×2); C to 2 Mo; O to 2 Mo", 0.27], ["C to 3 Mo (×2); H to 1 Mo; C to 1 Mo (×2); O to 3 Mo", 0.7]], "structure_Å": "C1 0.00 0.00 1.58; H2 -0.13 0.70 2.42; C3 -0.25 -1.42 1.75; O4 0.86 -2.31 1.46; C5 -1.49 -2.13 1.74; C6 -2.70 -1.46 2.08; C7 -2.87 -0.61 3.31; H8 -3.06 -1.27 4.18; H9 -1.97 -0.01 3.52; H10 -3.73 0.07 3.21; O11 -3.87 -2.10 1.69; Mo(s) 1.40 -0.68 0.06; Mo(s) 0.28 1.79 0.05; Mo(s) -1.57 -0.63 0.08; Mo(s) -0.66 -3.41 0.15; Mo(s) 2.16 -3.34 0.03; Mo(s) -4.29 -0.76 0.10; Mo(s) -3.29 -3.38 0.05"}, "run_times": ["a search for a fragment's poses with the learned potential PET-MAD (75 atoms): 481 s on 16 vCPUs (AMD EPYC).", "relaxations with a learned potential, and not DFT (75 atoms): 21 s on one shared H100.", "rev-vdW-DF2 relaxation of a slab, 6 runs (64 to 75 atoms): 29 to 174 s each on 16 vCPUs (AMD EPYC, Intel Xeon).", "rev-vdW-DF2 single point on a slab, with a search for lower electronic states, 4 runs (64 to 75 atoms): 20 to 979 s each on 16 vCPUs (AMD EPYC, Intel Xeon).", "r²SCAN+rVV10 single point on a slab, with a search for lower electronic states, 2 runs (64 to 75 atoms): 166 to 237 s each on 16 vCPUs (AMD EPYC).", "optB88-vdW single point on a slab, with a search for lower electronic states, 2 runs (64 to 75 atoms): 41 to 125 s each on 16 vCPUs (AMD EPYC, Intel Xeon).", "RPBE single point on a slab, with a search for lower electronic states, 2 runs (64 to 75 atoms): 45 to 147 s each on 16 vCPUs (AMD EPYC, Intel Xeon).", "rev-vdW-DF2 force constants of an adsorbate by finite differences in the DFT code, 2 runs (75 atoms): 929 to 1,404 s each on 16 vCPUs (Intel Xeon)."]}